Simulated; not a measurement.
{"formula": "Sr2ZrTiO6", "space_group": "P4mm", "property": "spin–orbit splittings at the band edges", "method": {"name": "r²SCAN with spin–orbit coupling", "program": "dft", "known_error": "In our tests on 11 semiconductors with no atom heavier than tellurium, r²SCAN's split-off energies were typically 5% under the measured ones (in Carrier and Wei, arXiv:cond-mat/0403409), while its gaps are usually too narrow, and its spin splittings have had only one test against measurement (Sakano et al., arXiv:1205.3005)."}, "notes": ["The bands, and so the gap, were made self-consistent with spin–orbit coupling, with no atom moved.", "The remaining notes are on the crystal's structure and ground state.", "The gap in r²SCAN is typically 20 to 30% too narrow, by our tests."], "structure": {"cell": {"a": 4.024, "c": 8.149}, "sites": [["Sr", "1a", 0, 0, 0], ["Sr", "1a", 0, 0, 0.467], ["Zr", "1b", 0.5, 0.5, 0.7224], ["Ti", "1b", 0.5, 0.5, 0.2239], ["O", "1b", 0.5, 0.5, 0.4469], ["O", "1b", 0.5, 0.5, 0.9712], ["O", "2c", 0.5, 0, 0.2099], ["O", "2c", 0.5, 0, 0.6912]], "relaxed_in": "r²SCAN", "starting_structure": "a calculated one from the Materials Project"}, "values": {"r²SCAN_gap_without_the_coupling_eV": 2.35, "r²SCAN_gap_with_the_coupling_eV": 2.35, "valence_top_at": "M", "conduction_bottom_at": "Γ", "valence_spin_splitting_meV": 0, "valence_spin_splitting_coefficient_α_eV_Å": "under 0.05", "conduction_spin_splitting_meV": 0, "conduction_spin_splitting_coefficient_α_eV_Å": "under 0.05"}, "ground_state": {"method": "r²SCAN", "program": "dft", "energy_above_hull_meV_per_atom": 47, "magnetic_order": "none"}, "notes_on_the_results": {"notes": ["Without the coupling, neither edge is a threefold level that lies clear of the other bands, so no split-off energy is given.", "Spins at the valence edge: the band's two branches lie within 1 meV of each other. Near M they have no splitting that is linear in k, or one with a coefficient under 0.05 eV Å.", "Spins at the conduction edge: the band's two branches lie within 1 meV of each other. Near Γ they have no splitting that is linear in k, or one with a coefficient under 0.05 eV Å.", "The remaining notes are on the crystal's structure and ground state.", "Another structure of this formula, one from the Materials Project in space group I4/m, lies 33 meV per atom below the crystal."]}, "run_times": {"this_property": ["r²SCAN+SOC single point with band energies (10 atoms, 64 k-points, with a search for the band edges over many further k-points): 22 s on 16 vCPUs (AMD EPYC)."]}}